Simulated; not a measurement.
{"formula": "Ba2ThI8", "space_group": "C2/m", "property": "orbital make-up of the electronic states", "method": {"name": "r²SCAN+rVV10, with Löwdin's projections of the states", "program": "our DFT code", "known_error": "In our tests on 61 crystals, our DFT code and VASP agreed within 0.05 eV on a centre and 1 point on a share nine times in ten, but another choice of orbitals often changes a share by 10 to 60% of itself, and typically moves a centre by 0.1 eV, or by 0.3 for an early metal's d and 0.7 for a metal's p."}, "notes": ["Our DFT code projects the states on free atoms' orbitals, made orthogonal by Löwdin's method, and our own script averages over energy, so counts and shares are approximate.", "A shell's centre is the mean energy of the middle 80% of its filled states, over all its element's atoms, and its marks are the means around their 10% and 90% points. Its count includes its share of the bonds, so a formally empty shell has one too.", "Energies are from the valence-band top, and states are counted down to −12 eV, or −17 for Ba 5p, Th 6d and I 5p. A shell may have gaps between its marks, so its centre is a mean and needn't be a level. Weight in a distant band can pull a mark far out, and the centre too.", "The shares of the highest filled and the lowest empty state are means over any states that are degenerate with them. Those within 0.3 eV can differ, since a flatter band nearby can outweigh that state.", "In reality the 5f states of Th are much changed by spin–orbit coupling and by correlation, which are left out, so their figures are only a rough guide.", "The rest of the states lies in shells that aren't named, such as most elements' outer s, or in no orbital, as between the atoms. Most metals' empty p shells aren't projected on, so their neighbours' counts and shares take in part of that weight.", "The empty d shell of Ba is projected on for the shares, and not for the counts.", "The d shells of Ba and Th are wide enough to take in part of the neighbours' states, so their weight in the filled states can be too high.", "The f shell of Th is empty in the free atom, so its count is mixed in from other states, and its weight in the filled states depends much on the projection.", "r²SCAN puts the empty f levels of Th too low, so their share of the lowest empty states can be too high.", "These states are calculated without spin–orbit coupling, which would split Ba 5p, I 5p, Th 5f and Th 6d.", "The remaining notes are on the crystal's structure and ground state.", "The gap of a halide in r²SCAN+rVV10 is typically 25 to 35% too narrow, by our tests.", "With spin–orbit coupling a gap in r²SCAN+rVV10 is usually too narrow, so it needn't be nearer the real one than the gap without."], "values": {"filled_shells": {"Ba 5p": {"electrons_per_atom": 6.0, "centre_eV": -12.49, "lower_mark_eV": -12.7, "upper_mark_eV": -11.6}, "Th 6d": {"electrons_per_atom": 2.3, "centre_eV": null, "lower_mark_eV": null, "upper_mark_eV": -1.2}, "Th 5f": {"electrons_per_atom": 0.7, "centre_eV": -1.19, "lower_mark_eV": -3.0, "upper_mark_eV": -0.4}, "I 5p": {"electrons_per_atom": 5.5, "centre_eV": -1.35, "lower_mark_eV": -2.6, "upper_mark_eV": -0.3}}, "shares_within_0.3_eV_of_the_valence_band_top_percent": {"I 5p": 95, "Ba 5d": 2, "Th 5f": 1, "Th 6d": 1, "the rest": 1}, "shares_within_0.3_eV_of_the_conduction_band_bottom_percent": {"Th 5f": 75, "Th 6d": 14, "I 5p": 5, "Ba 5d": 3, "the rest": 4}, "shares_of_the_highest_filled_state_percent": {"I 5p": 93, "Th 5f": 4, "Ba 5d": 1, "the rest": 1}, "shares_of_the_lowest_empty_state_percent": {"Th 6d": 71, "Ba 5d": 6, "I 5p": 6, "the rest": 16}}, "structure": {"cell": {"a": 14.24, "b": 11.029, "c": 7.067, "beta": 109.64}, "sites": [["Ba", "4i", 0.3431, 0, 0.6108], ["Th", "2a", 0, 0, 0], ["I", "4i", 0.1252, 0, 0.7327], ["I", "4i", 0.4057, 0, 0.1784], ["I", "8j", 0.1474, 0.1927, 0.2481]], "relaxed_in": "r²SCAN+rVV10", "starting_structure": "a calculated one from the Alexandria database"}, "ground_state": {"method": "r²SCAN+rVV10", "program": "our DFT code", "energy_above_hull_meV_per_atom": 72, "magnetic_order": "none"}, "notes_on_the_results": {"notes": ["Part of Th 6d lies far down, among the s bands, which pull its lower mark down to −11.1 eV, and can pull its centre too, which comes out at −3.11 eV, so neither is given as a value.", "The highest energy at which Ba 5p holds most of the states is −12.38 eV, and the next band begins 0.30 eV above that."]}, "run_times": {"this_property": ["Our DFT code, r²SCAN+rVV10 single point with density of states, 2 runs (11 atoms, 36 k-points, 441-point k-mesh for the density of states): 70 to 78 s each on 16 vCPUs (Intel Xeon).", "Of these, the runs added for the analysis of the shells (methods run: r²SCAN+rVV10) used 19 vCPU-minutes.", "Of these, the runs added for the analysis of the band edges (methods run: r²SCAN+rVV10) used 21 vCPU-minutes.", "A calculation may also rest on runs that weren't added for it."]}}